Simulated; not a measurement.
{"film": "amorphous Ga₂O₃", "defect": "one added H", "series": "Added H atoms in amorphous Ga₂O₃, from site to site", "method": "Plane-wave PAW DFT in our DFT code, at the one k-point (¼, ¼, ¼) and at the film's own fixed lattice. r²SCAN found the structures, with the middle of a smooth cutoff at 330 eV in the searches and then at 540 eV. HSE06, DD-PBE0 and HISS are single points at those structures, at 510 eV. DD-PBE0 has 1/ε∞ = 0.307 of exact exchange, by the film's calculated ε∞, and HISS is a double range-separated hybrid. An even number of electrons was relaxed without spin, and then tested for a lower magnetic state in r²SCAN, but in the hybrids only at saddles with a narrow gap. \"HSE06, relaxed\" is no single point, but has each structure converged again in HSE06. At each charge DFT relaxed starting structures about the site, and for a full shell that stayed there a learned potential proposed more. The lowest form at the site was taken, which needn't be the lowest in the cell. Where hops were searched, it then settled, step by step, into any lower minimum that it reaches with its electrons kept, either over less than 0.2 eV or, if that minimum is no hop away, by a way no higher than its lowest hop. Values are for the settled form unless they say otherwise. H was searched throughout one sphere, of radius 3.5 Å about an O, so its forms lie at different places. At +1 it's a hydroxyl. At −1 it was searched as H⁻ on metal, and separately as a hydroxyl beside two electrons that metals trap within 4.2 Å of the H, and a level takes the lower of those in each method unless it says otherwise. That second search mostly began by drawing two metals together as the O between them made way. It had no learned potential, hops or settling, so how fast its form arises is unknown, and charge 0 wasn't started from it. A hop moves an O or H by over 1.5 Å to another site, or changes what an H is bonded to. It keeps any trapped electrons at every minimum and saddle on its way, and in r²SCAN has a barrier back of at least 0.15 eV. Its barrier is r²SCAN's highest saddle over the start, with no zero-point energy or correction for images. Where it has several, those within 0.1 eV of that one were tested too, and some lower ones, as where its prefactor is large. Its rate adds the waiting time over any of them that lengthens the wait by a quarter or more in some method. An untested one may still be the slowest. A rate is along that one way, and counts no time in any minimum but the start. A hop's end may fall further. A single hop may be undone, so these aren't the activation energies of diffusion. Climbing-image nudged elastic bands (NEBs) ran towards the likeliest neighbouring minima. A saddle was sought at each hump, and any that converged was relaxed down both sides, until saddles, or NEBs with no hump, joined the two ends, or a few rounds had run. The lowest hops found are given, with each sort of end in turn. Rates are from harmonic transition-state theory with quantum modes and no thermal expansion, times Skodje and Truhlar's tunnelling factor for a parabolic barrier. A prefactor is one saddle's rate divided by exp(−barrier/kT), so it includes the zero-point energy, which the barrier leaves out. Every method's rate has r²SCAN's prefactor, in which any other mode within 15 cm⁻¹ of zero counts as 15. The modes are the whole cell's, at the lower cutoff. Structures and charges are r²SCAN's. In, Ga and Zn count as bonded to O within 2.65, 2.35 and 2.5 Å, and to H within 2.45, 2.2 and 2.25. A bond to O is broken or made if it passes that by 0.15 Å on both sides. Coordinates are in Å from the O, the vacant site, the H or the middle of two H.", "film's_making": "The film is modelled by 8 cubic, periodic and stoichiometric cells of 180 atoms, with no surface and no hydrogen of their own. A learned potential cooled each from a melt, at 10 K/ps from 1,900 to 700 K, at no pressure. r²SCAN relaxed the cells to zero pressure, though a cube keeps a shear stress of about 1 GPa, and aged them: it put a vacancy (neutral, and +2) or a proton at each O, or a hydride beside each metal atom, relaxed, undid that and relaxed again, and kept any form that was over 0.04 eV lower with no O–O or metal–metal bond. A wider search can still find lower ones. A sputtered or ALD film isn't made so, and its structure may differ.", "known_errors": "At 34 sites r²SCAN's search was repeated with twice the effort and another seed. Of their 50 lowest barriers, 37 stayed within 0.05 eV. The rest moved by a median of 24%, and three several-fold, mostly as the defect began in another form. At the full cutoff and with opposite finite differences, 12 hops' r²SCAN prefactors moved by 0.08 of a decade (root mean square; 20%), but the harmonic approximation itself wasn't tested. Converged again in cells eight times as large, in r²SCAN at the lower cutoff, 61 barriers moved by 0.10 eV (root mean square; 12% of their mean), and most where the defect rearranges the film widely. Nine more had saddles whose filled level lay over r²SCAN's conduction edge or within 0.3 eV of it, and at least four of those ionised. Even with their electrons kept at the defect, the nine fell by 25% on average (17% in HSE06 at those structures), and two by over 75%. At the same structures, 31 r²SCAN barriers differed in VASP by 0.05 eV (root mean square; 6%). Against the RPA at the same structures, 36 barriers of defects with H were on average 12% lower in r²SCAN, and 7 to 8% in HSE06 and DD-PBE0, while HISS's scattered by 12%. For 24 of bare vacancies, the root mean square difference was 5% in HSE06 and DD-PBE0, 10% in r²SCAN and 14% in HISS. ", "lab_check": "We found no measurement of single hops in a film, or of H⁻'s, so only H⁺'s long-range diffusion was tested. For H⁺ in crystalline In₂O₃, HSE06's diffusivity at 450 °C was 6 times the measured one, within our bar of 30 times, but its activation energy was 44% (0.21 eV) too high, which misses our bar of 25%. In amorphous InGaZnO₄, HSE06's diffusivity (a geometric mean of eight cells) was off from four measured ones by a factor of 12 (from the logarithms' root mean square), within the bar of 30, being about 12 times too low at 100 °C and 19 times too high at 400. Its activation energy was 54% (0.44 eV) over the slope through those four, which misses the bar of 25%, and the other methods' were 46 to 68% over. The search was widened after the first comparison, in which HSE06 had a factor of 14 and 61%. The four are from one study, by way of a later paper's figure, of films rich in H whose ratio we took to be 1:1:1, and don't lie on one line: deuterium's slope up to 200 °C is 0.89 eV, and H's from 300 °C is 1.29. In crystalline ZnO, where we set no bar as measured slopes disagree, HSE06's diffusivity at 300 °C was about 85 times two measured ones, which traps may lower. Models of films' anneals and transistors' drift that were built on like calculations have missed their tests against measurements.", "cell": {"atoms": "Ga72 O108", "side_Å": 12.8, "film's_density_g/cm³": 5.26}, "site": "cell 7, site 179, an O that was chosen at random, apart from its cell's others", "charges": [{"charge": "+1", "start": {"hydrogen_is": "a hydroxyl", "hydrogen": [{"nearest_O_Å": 1.021, "next_O_Å": 1.52, "between_those_O_Å": 2.52, "nearest_O's_metals": "Ga at 1.85 Å (4 O), Ga at 1.93 Å (5 O)", "Bader_charge_e": 0.62}]}, "search": "29 relaxations at neighbouring places, 50 NEBs and 55 saddles", "hops": [{"hop": "the proton moves to another O", "saddles_on_the_way": 1, "at_the_highest": "H turns on its O", "H_moves_Å": [2.4], "film's_change": {"furthest_move": "Ga by 0.57 Å", "move_over_0.5_Å": "1 Ga and 1 O", "bonds_broken": "2 Ga–O"}, "saddle": {"its_unstable_mode_moves_most": "H", "hydrogen": [{"nearest_O_Å": 0.964, "next_O_Å": 1.95, "between_those_O_Å": 2.72, "nearest_O's_metals": "Ga at 1.88 Å (4 O), Ga at 1.98 Å (5 O)", "Bader_charge_e": 0.59}], "atoms_within_3.5_Å_of_the_moving_H_xyz": "H 0.00 0.00 0.00; O -0.60 -0.35 -0.67; O 1.93 0.23 0.14; O 0.30 2.06 0.96; Ga -0.68 -2.18 -0.22; Ga 1.27 1.81 -0.66; Ga 1.44 0.62 1.96; Ga -2.15 0.68 -1.32; O -1.84 -1.15 1.57; O -2.19 2.25 -0.31; O 0.43 -2.96 1.04; O 1.36 -0.17 -2.88; O 0.11 0.34 3.18; O 0.44 2.40 -2.18; Ga -1.38 2.79 1.33; O -3.17 -0.79 -0.89; O -0.02 -2.80 -1.91; Ga -1.68 0.04 2.95; O -1.44 0.52 -3.04", "imaginary_wavenumber_cm⁻¹": 466}, "end": {"hydrogen_is": "a hydroxyl", "hydrogen": [{"nearest_O_Å": 0.997, "next_O_Å": 1.6, "between_those_O_Å": 2.55, "nearest_O's_metals": "Ga at 1.86 Å (5 O), Ga at 1.91 Å (4 O)", "Bader_charge_e": 0.64}]}, "end_over_the_start_eV": {"r²SCAN": 0.24, "HSE06": 0.21, "DD-PBE0": 0.17, "HISS": 0.05, "HSE06, relaxed": 0.21}, "barrier_eV": {"r²SCAN": 0.47, "HSE06": 0.46, "DD-PBE0": 0.44, "HISS": 0.37, "HSE06, relaxed": 0.47}, "barrier's_range_across_methods": {"eV": 0.1, "percent_of_their_mean": 23}, "zero-point_change_eV": -0.01, "rates": {"100 °C": {"prefactor_THz": 39.0, "log10_of_the_rate_per_second": {"r²SCAN": 7.3, "HSE06": 7.3, "DD-PBE0": 7.6, "HISS": 8.6, "HSE06, relaxed": 7.2}, "range_in_decades": 1.4, "H's_rate_over_D's": 1.2}, "250 °C": {"prefactor_THz": 49.0, "log10_of_the_rate_per_second": {"r²SCAN": 9.2, "HSE06": 9.2, "DD-PBE0": 9.4, "HISS": 10.1, "HSE06, relaxed": 9.1}, "range_in_decades": 1.0, "H's_rate_over_D's": 1.2}, "400 °C": {"prefactor_THz": 58.0, "log10_of_the_rate_per_second": {"r²SCAN": 10.3, "HSE06": 10.3, "DD-PBE0": 10.4, "HISS": 11.0, "HSE06, relaxed": 10.2}, "range_in_decades": 0.8, "H's_rate_over_D's": 1.2}}}, {"hop": "the proton moves to another O", "saddles_on_the_way": 2, "at_the_highest": "a rearrangement on the way", "H_moves_Å": [2.09], "film's_change": {"furthest_move": "Ga by 1.19 Å", "move_over_0.5_Å": "1 Ga and 3 O", "bonds_broken": "2 Ga–O", "bonds_made": "2 Ga–O"}, "saddle": {"its_unstable_mode_moves_most": "Ga", "hydrogen": [{"nearest_O_Å": 1.022, "next_O_Å": 1.48, "between_those_O_Å": 2.49, "nearest_O's_metals": "Ga at 1.90 Å (5 O), Ga at 2.07 Å (6 O)", "Bader_charge_e": 0.61}], "moving_O's_metals": "Ga at 1.90 Å (5 O), Ga at 2.07 Å (6 O)", "atoms_within_3.5_Å_of_the_moving_O_xyz": "O 0.00 0.00 0.00; H -0.12 0.81 0.61; Ga 0.93 -1.02 1.31; Ga -1.69 -1.19 -0.03; Ga 1.80 1.41 -0.69; O 2.38 0.29 0.62; O -0.21 2.13 1.28; O -0.84 -1.80 1.72; O -2.64 0.51 0.08; O -1.63 -0.62 -2.06; Ga -1.85 2.15 0.53; O 1.54 -2.65 0.67; O 0.97 -2.14 -2.09; O -1.42 2.52 -1.24; O 2.16 0.46 -2.27; O -1.20 -2.94 -0.64; Ga -2.22 1.10 -2.11; O 1.38 -0.53 3.05; Ga 0.55 -3.37 -0.75", "imaginary_wavenumber_cm⁻¹": 93}, "end": {"hydrogen_is": "a hydroxyl", "hydrogen": [{"nearest_O_Å": 0.998, "next_O_Å": 1.59, "between_those_O_Å": 2.58, "nearest_O's_metals": "Ga at 1.85 Å (5 O), Ga at 1.95 Å (6 O)", "Bader_charge_e": 0.62}]}, "end_over_the_start_eV": {"r²SCAN": 0.49, "HSE06": 0.51, "DD-PBE0": 0.51, "HISS": 0.48}, "barrier_eV": {"r²SCAN": 0.71, "HSE06": 0.75, "DD-PBE0": 0.78, "HISS": 0.78, "HSE06, relaxed": 0.75}, "barrier's_range_across_methods": {"eV": 0.08, "percent_of_their_mean": 10}, "zero-point_change_eV": -0.04, "rates": {"100 °C": {"prefactor_THz": 59.0, "log10_of_the_rate_per_second": {"r²SCAN": 4.2, "HSE06": 3.6, "DD-PBE0": 3.3, "HISS": 3.2, "HSE06, relaxed": 3.6}, "range_in_decades": 1.0, "H's_rate_over_D's": 1.0}, "250 °C": {"prefactor_THz": 55.0, "log10_of_the_rate_per_second": {"r²SCAN": 6.9, "HSE06": 6.5, "DD-PBE0": 6.3, "HISS": 6.2, "HSE06, relaxed": 6.5}, "range_in_decades": 0.7, "H's_rate_over_D's": 1.0}, "400 °C": {"prefactor_THz": 54.0, "log10_of_the_rate_per_second": {"r²SCAN": 8.4, "HSE06": 8.1, "DD-PBE0": 7.9, "HISS": 7.9, "HSE06, relaxed": 8.1}, "range_in_decades": 0.6, "H's_rate_over_D's": 1.0}}, "notes": ["At the end, relaxing in HSE06 led to another structure, with a move of 0.8 Å, so that has no value."]}, {"hop": "the proton moves to another O", "saddles_on_the_way": 2, "at_the_highest": "H turns on its O", "H_moves_Å": [2.85], "film's_change": {"furthest_move": "Ga by 0.51 Å", "move_over_0.5_Å": "1 Ga", "bonds_broken": "2 Ga–O", "bonds_made": "1 Ga–O"}, "saddle": {"its_unstable_mode_moves_most": "H", "hydrogen": [{"nearest_O_Å": 0.97, "next_O_Å": 2.05, "between_those_O_Å": 2.81, "nearest_O's_metals": "Ga at 1.92 Å (4 O), Ga at 2.03 Å (5 O)", "Bader_charge_e": 0.57}], "atoms_within_3.5_Å_of_the_moving_H_xyz": "H 0.00 0.00 0.00; O 0.28 0.84 -0.39; O 0.36 -0.89 1.81; Ga -1.41 1.70 -0.06; Ga 1.84 -1.06 0.79; Ga 1.23 0.05 -2.00; O -0.19 -1.32 -1.94; Ga -1.47 -1.11 1.73; O -2.27 0.48 1.11; O -1.55 -2.21 0.23; O 2.21 -1.25 -1.01; O -2.12 1.02 -1.67; O 2.84 0.41 1.42; Ga -1.76 -0.59 -2.61; Ga 2.50 2.01 0.27; O 1.24 2.52 1.59; O 2.65 1.39 -1.50; Ga -0.35 -3.16 -1.45", "imaginary_wavenumber_cm⁻¹": 340}, "end": {"hydrogen_is": "a hydroxyl", "hydrogen": [{"nearest_O_Å": 0.982, "next_O_Å": 1.8, "between_those_O_Å": 2.74, "nearest_O's_metals": "Ga at 1.90 Å (4 O), Ga at 2.04 Å (5 O)", "Bader_charge_e": 0.6}]}, "end_over_the_start_eV": {"r²SCAN": 0.85, "HSE06": 0.94, "DD-PBE0": 0.99, "HISS": 1.02, "HSE06, relaxed": 0.94}, "barrier_eV": {"r²SCAN": 1.02, "HSE06": 1.11, "DD-PBE0": 1.16, "HISS": 1.19, "HSE06, relaxed": 1.12}, "barrier's_range_across_methods": {"eV": 0.17, "percent_of_their_mean": 15}, "zero-point_change_eV": -0.05, "rates": {"100 °C": {"prefactor_THz": 60.0, "log10_of_the_rate_per_second": {"r²SCAN": 0.0, "HSE06": -1.3, "DD-PBE0": -1.8, "HISS": -2.3, "HSE06, relaxed": -1.3}, "range_in_decades": 2.3, "H's_rate_over_D's": 1.0}, "250 °C": {"prefactor_THz": 60.0, "log10_of_the_rate_per_second": {"r²SCAN": 4.0, "HSE06": 3.1, "DD-PBE0": 2.6, "HISS": 2.3, "HSE06, relaxed": 3.0}, "range_in_decades": 1.7, "H's_rate_over_D's": 1.1}, "400 °C": {"prefactor_THz": 64.0, "log10_of_the_rate_per_second": {"r²SCAN": 6.2, "HSE06": 5.5, "DD-PBE0": 5.1, "HISS": 4.9, "HSE06, relaxed": 5.4}, "range_in_decades": 1.3, "H's_rate_over_D's": 1.1}}}], "notes": ["It also shifts to and from a neighbouring place, over less than 0.2 eV and with too low a barrier back to count as a hop."]}, {"charge": "−1", "start": {"hydrogen_is": "H on metal", "hydrogen": [{"nearest_O_Å": 2.28, "its_metals": "Ga at 1.57 Å (3 O), Ga at 1.85 Å (4 O)", "Bader_charge_e": -0.44}]}, "search": "22 relaxations at neighbouring places, 14 NEBs and 24 saddles", "hops": [{"hop": "H moves among the metals", "saddles_on_the_way": 1, "at_the_highest": "a rearrangement on the way", "H_moves_Å": [2.02], "film's_change": {"furthest_move": "O by 1.31 Å", "move_over_0.5_Å": "3 O", "bonds_broken": "4 Ga–O", "bonds_made": "1 Ga–O"}, "saddle": {"its_unstable_mode_moves_most": "O", "hydrogen": [{"nearest_O_Å": 2.221, "its_metals": "Ga at 1.56 Å (3 O), Ga at 1.82 Å (5 O)", "Bader_charge_e": -0.42}], "moving_O's_metals": "Ga at 1.81 Å (4 O), Ga at 1.84 Å (5 O)", "atoms_within_3.5_Å_of_the_moving_O_xyz": "O 0.00 0.00 0.00; Ga 1.20 0.41 1.29; Ga -0.18 0.93 -1.58; H 1.00 -0.35 -2.12; Ga 0.75 -1.79 -1.57; O 0.24 -0.78 2.52; O -1.36 -0.45 -2.48; O 1.58 2.10 -1.20; O -1.66 2.12 -1.33; O 2.92 -0.32 0.94; O 1.34 2.25 1.75; Ga -1.62 -0.94 2.63; O -0.37 -3.21 -1.09; O 2.24 -2.49 -0.74", "imaginary_wavenumber_cm⁻¹": 86}, "end": {"hydrogen_is": "H on metal", "hydrogen": [{"nearest_O_Å": 2.285, "its_metals": "Ga at 1.53 Å (3 O), Ga at 1.90 Å (5 O)", "Bader_charge_e": -0.41}]}, "end_over_the_start_eV": {"r²SCAN": 0.65, "HSE06": 0.63, "DD-PBE0": 0.62, "HISS": 0.52, "HSE06, relaxed": 0.64}, "barrier_eV": {"r²SCAN": 0.82, "HSE06": 0.82, "DD-PBE0": 0.85, "HISS": 0.85, "HSE06, relaxed": 0.83}, "barrier's_range_across_methods": {"eV": 0.04, "percent_of_their_mean": 4}, "zero-point_change_eV": -0.01, "rates": {"100 °C": {"prefactor_THz": 41.0, "log10_of_the_rate_per_second": {"r²SCAN": 2.6, "HSE06": 2.5, "DD-PBE0": 2.1, "HISS": 2.1, "HSE06, relaxed": 2.4}, "range_in_decades": 0.5, "H's_rate_over_D's": 0.9}, "250 °C": {"prefactor_THz": 46.0, "log10_of_the_rate_per_second": {"r²SCAN": 5.8, "HSE06": 5.7, "DD-PBE0": 5.5, "HISS": 5.4, "HSE06, relaxed": 5.7}, "range_in_decades": 0.4, "H's_rate_over_D's": 1.0}, "400 °C": {"prefactor_THz": 49.0, "log10_of_the_rate_per_second": {"r²SCAN": 7.6, "HSE06": 7.5, "DD-PBE0": 7.3, "HISS": 7.3, "HSE06, relaxed": 7.5}, "range_in_decades": 0.3, "H's_rate_over_D's": 1.0}}}, {"hop": "from H on metal to a hydroxyl", "saddles_on_the_way": 1, "H_moves_Å": [2.01], "film's_change": {"furthest_move": "Ga by 0.35 Å"}, "saddle": {"its_unstable_mode_moves_most": "H", "hydrogen": [{"nearest_O_Å": 1.31, "next_O_Å": 2.56, "between_those_O_Å": 2.88, "nearest_O's_metals": "Ga at 1.89 Å (5 O), Ga at 1.96 Å (5 O), Ga at 2.09 Å (5 O)", "its_metals": "Ga at 1.70 Å (3 O), Ga at 2.15 Å (4 O)", "Bader_charge_e": 0.03}], "atoms_within_3.5_Å_of_the_moving_H_xyz": "H 0.00 0.00 0.00; O -0.87 0.98 0.02; Ga 1.13 -0.58 1.13; Ga 0.62 -1.39 -1.51; Ga -0.66 1.63 -1.82; O -0.08 -0.02 -2.56; O 0.86 1.11 2.16; Ga 0.40 2.40 0.88; O -0.89 -2.30 -0.92; O 0.22 -2.19 1.65; O 0.63 2.68 -0.99; Ga -2.73 1.21 0.24; O -2.84 -0.38 1.30; O 2.47 -1.48 -1.37; O 2.72 -1.26 1.71", "imaginary_wavenumber_cm⁻¹": 1096}, "end": {"hydrogen_is": "a hydroxyl", "hydrogen": [{"nearest_O_Å": 0.968, "next_O_Å": 2.25, "between_those_O_Å": 2.58, "nearest_O's_metals": "Ga at 1.91 Å (5 O), Ga at 2.03 Å (5 O), Ga at 2.29 Å (5 O)", "Bader_charge_e": 0.58}], "trapped_electrons": {"of_the_highest_filled_level": "Ga with 3 O has 26% (and gains 0.83 e), Ga with 4 O has 14% (and gains 0.36 e)", "closest_of_those_metals": "Ga–Ga at 2.52 Å, against 3.09 in the perfect film"}}, "end_over_the_start_eV": {"r²SCAN": 0.41, "HSE06": 0.36, "DD-PBE0": 0.39, "HISS": 0.46, "HSE06, relaxed": 0.36}, "barrier_eV": {"r²SCAN": 0.9, "HSE06": 0.94, "DD-PBE0": 1.01, "HISS": 1.15, "HSE06, relaxed": 0.95}, "barrier's_range_across_methods": {"eV": 0.25, "percent_of_their_mean": 25}, "zero-point_change_eV": -0.1, "rates": {"100 °C": {"prefactor_THz": 900.0, "log10_of_the_rate_per_second": {"r²SCAN": 2.8, "HSE06": 2.2, "DD-PBE0": 1.3, "HISS": -0.5, "HSE06, relaxed": 2.1}, "range_in_decades": 3.3, "H's_rate_over_D's": 3.3}, "250 °C": {"prefactor_THz": 330.0, "log10_of_the_rate_per_second": {"r²SCAN": 5.9, "HSE06": 5.4, "DD-PBE0": 4.8, "HISS": 3.5, "HSE06, relaxed": 5.4}, "range_in_decades": 2.4, "H's_rate_over_D's": 2.2}, "400 °C": {"prefactor_THz": 220.0, "log10_of_the_rate_per_second": {"r²SCAN": 7.6, "HSE06": 7.3, "DD-PBE0": 6.8, "HISS": 5.8, "HSE06, relaxed": 7.2}, "range_in_decades": 1.8, "H's_rate_over_D's": 1.8}}}]}], "note_on_the_runs": "A run of rough relaxations has up to four, with the time of all and the steps of the longest.", "run_times": ["rough r²SCAN relaxations of a search, in our DFT code, 15 runs (181 atoms): 138 to 609 s each on 8 vCPUs (AMD EPYC).", "rough r²SCAN bands, with their saddles and descents, in our DFT code, 64 runs (181 atoms): 154 to 2,820 s each on 8 vCPUs (AMD EPYC).", "r²SCAN saddle search and single point, in our DFT code, 5 runs (181 atoms): 287 to 341 s each on 8 vCPUs (AMD EPYC).", "single points in HSE06, DD-PBE0, HISS, with the search for lower states, in our DFT code, 10 runs (181 atoms): 36 to 60 s each on one H200.", "HSE06 saddle search and single point, in our DFT code, 5 runs (181 atoms): 24 to 52 s each on one H200.", "r²SCAN relaxation and single point, in our DFT code, 5 runs (181 atoms): 247 to 286 s each on 8 vCPUs (AMD EPYC).", "HSE06 relaxation and single point, in our DFT code, 5 runs (181 atoms): 20 to 25 s each on one H200.", "the whole cell's rough r²SCAN force constants, by finite differences, in our DFT code, 7 runs (181 atoms): 173 to 217 s each on one H200.", "the whole cell's rough r²SCAN force constants, by finite differences, in our DFT code (181 atoms): 189 s on one H100.", "single points in r²SCAN, HSE06, DD-PBE0, HISS, with the search for lower states, in our DFT code, 2 runs (181 atoms): 42 to 49 s each on one H100."]}